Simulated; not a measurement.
{"film": "amorphous In–Ga oxide (In:Ga = 1:5)", "defect": "one added H", "method": "Plane-wave PAW DFT in VASP 6.6.1, with the potentials In_d, Ga_d_GW, Zn, O and H, at 450 eV, in a periodic amorphous cell of about 72 metal atoms, made self-consistent at the one k-point (¼, ¼, ¼). Each run begins with a rough one in PBEsol, which in a charged cell gives a BRMIX warning, as it starts from neutral atoms. Every run is a single point at a structure that r²SCAN relaxed in our DFT code, in a cell that a learned potential had quenched. A defect's structure is a minimum from a search about one site. It needn't be the lowest there, nor its charge the stable one. The cell has one defect for about 100 O, and a uniform background cancels any charge. Its O are matched to the perfect film's by the least movement, which also names any vacant site, and a distance from the defect is from the nearest of that site and its H. The O K edge is the absorption of X-rays by one O's 1s electron, in the dipole approximation, as the mean of three polarisations. The cell is made self-consistent, without spin, with a whole 1s electron or half of one taken from that O and from the cell, in the meta-GGA r²SCAN or LAK. With that density held, the empty levels are found at four special k-points. A line's energy is its level, plus the cost in total energy of the whole hole in the same functional, plus one constant for each method, which puts crystalline ZnO's highest peak at 537.6 eV, the median of seven published spectra, which span 1.1 eV. Lines are Gaussians, 1 eV wide at half height, and there are no vibrations or excitations of a second electron. Everything is for 528 to 548 eV. The edge is where the cross-section first reaches 0.25 Mb, the mean energy is weighted by it, and a peak is a maximum that stands out by 3% of the highest. An initial-state shift is the depth of r²SCAN's 1s level with no hole, less the mean in the perfect cell. For that, the levels of the half of the atoms that lie furthest from the defect are aligned with the perfect cell's. The O is the hydroxyl's, or at a vacancy the one within 4 Å whose level the vacancy changes most, up or down. It's compared with the O at the same site of the perfect film. A film's spectrum would be the mean over all its O. The initial-state shifts aren't corrected for the charged defect's periodic images or background. In, Ga and Zn count as bonded to O within 2.65, 2.35 and 2.5 Å, and to H within 2.45, 2.2 and 2.25, and H to O within 1.3.", "film's_making": "The film is modelled by 8 cubic, periodic and stoichiometric cells of 180 atoms, with no surface and no hydrogen of their own. A learned potential cooled each from a melt, at 10 K/ps from 1,900 to 700 K, at no pressure. r²SCAN relaxed the cells to zero pressure, though a cube keeps a shear stress of about 1 GPa, and aged them: it put a vacancy (neutral, and +2) or a proton at each O, or a hydride beside each metal atom, relaxed, undid that and relaxed again, and kept any form that was over 0.04 eV lower with no O–O or metal–metal bond. A wider search can still find lower ones. A sputtered or ALD film isn't made so, and its structure may differ.", "known_errors": "At three sites in r²SCAN with a whole hole, a 3×3×3 mesh in place of the four k-points changed the cross-section by 1% on average, and moved the edge and peaks by at most 0.1 eV, though a faint peak can come or go. No larger cell was tried, and no second code has repeated a spectrum.", "lab_check": "Six measured peaks of crystalline β-Ga₂O₃, In₂O₃ and Mg(OH)₂ were compared with our nearest ones. On the scale that we had fixed beforehand, from the highest peaks of ZnO and MgO, r²SCAN's with a whole hole were 1.0 eV off on average, or 30% of the peaks' spacing, which misses our bar of 15%. That matched different peaks of MgO, so after seeing the spectra we set the scale here on ZnO alone. On it the miss is 0.5 eV (15%) with a whole hole in either functional, which is no fresh test. Half a hole does as well on the oxides, but gives no separate first peak in the hydroxide. The heights weren't checked, and we found no measured spectrum of a film like these or of a defect.", "series": "O K edges: added H atoms in amorphous In–Ga oxide (In:Ga = 1:5)", "cell": {"name": "cell 6, site 141", "atoms_with_no_defect": "In12 Ga60 O108", "side_Å": 13.13, "film's_density_g/cm³": 5.5}, "charge": "+1", "hydrogen_is": "a hydroxyl", "atoms_within_4_Å_of_the_defect_or_described_below,_by_their_numbers_in_this_cell,_xyz_in_Å": "H 180: 0.00 0.00 0.00; O 122: 0.80 0.16 0.61; O 75: -1.14 -0.19 -1.08; Ga 34: 2.05 -1.11 -0.02; Ga 37: 0.97 1.98 1.10; Ga 55: -1.73 1.68 -1.03; O 101: 1.35 -1.58 -1.65; O 92: -0.43 2.68 0.12; O 158: -2.65 0.89 0.55; Ga 67: -2.82 -0.90 -0.27; Ga 71: -1.19 -0.37 -2.97; O 131: -0.56 -3.14 1.21; O 137: 3.54 0.01 -0.32; O 86: 2.47 -2.28 1.32; O 108: 2.62 2.51 0.32; O 91: 2.20 1.12 -2.70; O 85: -0.76 2.67 -2.45; Ga 58: 3.14 1.61 -1.24; O 73: -2.51 -2.66 -1.10; O 153: 0.94 2.33 2.89; O 138: -2.62 0.75 -2.85; O 146: 0.19 0.30 -3.93", "O": "atom 122", "is": "a hydroxyl's O", "neighbours_(and_how_many_O_each_metal_has)": "Ga at 1.89 Å (4 O), Ga at 1.90 Å (4 O); H at 1.018 Å", "from_the_defect_Å": 1.02, "in_the_perfect_film": "Ga at 1.78 Å (4 O), Ga at 1.78 Å (4 O)", "moved_from_there_Å": 0.42, "initial-state_shift_in_r²SCAN_eV": 0.77, "of_which_the_change_from_the_perfect_film_eV": 2.06, "absorption_in_the_perfect_film": {"cross-section_in_Mb_at_every_0.5_eV_from_528_eV": {"r²SCAN, whole hole": "0.00 0.00 0.00 0.00 0.01 0.05 0.13 0.24 0.35 0.45 0.58 0.75 0.83 0.81 0.75 0.72 0.83 0.91 0.87 0.82 0.82 0.78 0.62 0.48 0.47 0.51 0.52 0.51 0.49 0.47 0.43 0.38 0.33 0.32 0.29 0.26 0.25 0.24 0.25 0.28 0.30", "r²SCAN, half a hole": "0.00 0.00 0.00 0.01 0.03 0.07 0.13 0.20 0.27 0.36 0.47 0.61 0.72 0.78 0.71 0.74 0.90 0.94 0.89 0.97 1.14 1.10 0.85 0.68 0.66 0.66 0.68 0.66 0.64 0.63 0.57 0.50 0.45 0.40 0.34 0.31 0.29 0.29 0.29 0.31 0.34", "LAK, whole hole": "0.00 0.00 0.00 0.00 0.02 0.06 0.14 0.25 0.35 0.44 0.59 0.77 0.88 0.86 0.76 0.70 0.80 0.85 0.80 0.77 0.81 0.77 0.61 0.47 0.46 0.49 0.49 0.48 0.47 0.45 0.41 0.36 0.31 0.30 0.28 0.25 0.25 0.24 0.25 0.27 0.29"}, "peaks_in_eV_(and_Mb)": {"r²SCAN, whole hole": "534.1 (0.83), 536.5 (0.91), 540.9 (0.52)", "r²SCAN, half a hole": "534.4 (0.78), 536.3 (0.95), 538.2 (1.17)", "LAK, whole hole": "534.1 (0.89), 536.4 (0.85), 538.1 (0.81), 540.6 (0.49)"}, "edge_eV": {"r²SCAN, whole hole": 531.53, "r²SCAN, half a hole": 531.85, "LAK, whole hole": 531.51}, "mean_energy_eV": {"r²SCAN, whole hole": 538.33, "r²SCAN, half a hole": 538.83, "LAK, whole hole": 538.24}}, "absorption_with_the_defect": {"cross-section_in_Mb_at_every_0.5_eV_from_528_eV": {"r²SCAN, whole hole": "0.00 0.00 0.00 0.00 0.00 0.00 0.00 0.00 0.00 0.01 0.04 0.12 0.24 0.35 0.49 0.71 0.85 0.83 0.81 0.84 0.95 1.25 1.57 1.78 1.79 1.27 0.81 0.59 0.45 0.40 0.40 0.40 0.37 0.35 0.34 0.32 0.31 0.31 0.31 0.29 0.27", "r²SCAN, half a hole": "0.00 0.00 0.00 0.00 0.00 0.00 0.00 0.00 0.01 0.02 0.06 0.12 0.19 0.25 0.36 0.52 0.64 0.67 0.66 0.66 0.74 0.96 1.15 1.16 1.31 1.61 1.71 1.52 1.15 0.85 0.75 0.68 0.59 0.55 0.51 0.44 0.42 0.41 0.38 0.34 0.30", "LAK, whole hole": "0.00 0.00 0.00 0.00 0.00 0.00 0.00 0.00 0.00 0.01 0.04 0.11 0.22 0.34 0.47 0.70 0.90 0.91 0.86 0.82 0.89 1.18 1.48 1.73 1.79 1.28 0.78 0.56 0.42 0.38 0.39 0.39 0.37 0.35 0.33 0.32 0.31 0.32 0.31 0.30 0.28"}, "peaks_in_eV_(and_Mb)": {"r²SCAN, whole hole": "539.8 (1.85)", "r²SCAN, half a hole": "540.9 (1.72)", "LAK, whole hole": "536.2 (0.92), 539.8 (1.82)"}, "edge_eV": {"r²SCAN, whole hole": 534.05, "r²SCAN, half a hole": 534.49, "LAK, whole hole": 534.11}, "mean_energy_eV": {"r²SCAN, whole hole": 539.78, "r²SCAN, half a hole": 540.66, "LAK, whole hole": 539.77}}, "change_from_the_perfect_film_eV": {"edge": {"r²SCAN, whole hole": 2.52, "r²SCAN, half a hole": 2.64, "LAK, whole hole": 2.6}, "mean energy": {"r²SCAN, whole hole": 1.45, "r²SCAN, half a hole": 1.83, "LAK, whole hole": 1.53}}, "run_times": ["r²SCAN ground state, with core levels and field gradients, in VASP, 2 runs (180 to 181 atoms): 748 to 804 s each on 16 vCPUs (Intel Xeon).", "r²SCAN single point with a core hole, and its absorption at that density, in VASP, 2 runs (180 to 181 atoms): 3,057 to 4,715 s each on 16 vCPUs (AMD EPYC, Intel Xeon).", "r²SCAN single point with half a core hole, and its absorption at that density, in VASP, 2 runs (180 to 181 atoms): 2,155 to 2,342 s each on 16 vCPUs (AMD EPYC, Intel Xeon).", "LAK single point with a core hole, and its absorption at that density, in VASP, 2 runs (180 to 181 atoms): 1,957 to 2,825 s each on 16 vCPUs (AMD EPYC).", "LAK ground state, with core levels and field gradients, in VASP, 2 runs (180 to 181 atoms): 603 to 712 s each on 16 vCPUs (Intel Xeon)."]}